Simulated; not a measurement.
{"formula": "LaP5", "space_group": "P2_1/m", "property": "electronic permittivity and Born charges", "method": {"name": "HSE06 perturbation theory, with the ions held, on the structure from r²SCAN", "program": "dft", "known_error": "In our tests of HSE06 on 19 crystals without moments, the electronic permittivity was typically 2% from the measured one, and at worst 35% too low."}, "notes": ["The structure's stability wasn't tested in HSE06."], "caution": "Some of these results are doubtful; see the notes after them.", "structure": {"cell": {"a": 5.575, "b": 9.707, "c": 10.023, "beta": 104.26}, "sites": [["La", "2e", 0.1183, 0.25, 0.473], ["La", "2e", 0.1465, 0.25, 0.9951], ["P", "2e", 0.5623, 0.25, 0.344], ["P", "2e", 0.588, 0.25, 0.8557], ["P", "4f", 0.0848, 0.5337, 0.842], ["P", "4f", 0.1293, 0.5409, 0.361], ["P", "4f", 0.444, 0.5846, 0.8089], ["P", "4f", 0.4719, 0.5933, 0.3095]], "relaxed_in": "r²SCAN", "starting_structure": "a calculated one from the Materials Project"}, "values": {"electronic_permittivity": null, "refractive_index": null, "principal_refractive_indices": null, "birefringence": null, "reflectance_below_the_gap": null, "electronic_polarisability_Å3_per_formula_unit": null, "electronic_permittivity_tensor": null, "born_charges_e": null}, "ground_state": {"method": "r²SCAN", "program": "dft", "energy_above_hull_meV_per_atom": 0, "magnetic_order": "none"}, "notes_on_the_results": {"notes": ["The numbers that follow are only as calculated, and are too unsure to count as results. The response to a field didn't converge with the k-points of our usual mesh, and no finer one was run.", "Electronic permittivity ε∞, with the ions held: 10.30 along b, and from 9.19 to 10.78 in the plane of a and c, with a mean of 10.09. Well below the gap and above the vibrations, the mean gives a refractive index of 3.177, and the birefringence is 0.253.", "Born charges in e, as means over directions, with their range over an element's sites: La +3.34 to +3.64, P −1.40 to +0.39.", "Where the gap without exact exchange is narrow or closed, as it is here, HSE06's electronic permittivity can be far off.", "The remaining notes are on the crystal's structure and ground state.", "In r²SCAN, a gap as narrow as this crystal's is often half the real one, or less."]}, "run_times": {"this_property": ["HSE06 single point (24 atoms, 20 k-points): 31 s on 16 vCPUs (AMD EPYC).", "HSE06 DFPT permittivity and Born charges with their ground state (24 atoms, 20 k-points): 23 min on 32 vCPUs (AMD EPYC).", "Together these used 13 vCPU-hours."]}}